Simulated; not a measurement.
{"formula": "LiAc2SbO6", "space_group": "C2/m", "property": "effective masses", "method": {"name": "r²SCAN without spin–orbit coupling or phonons, as the bare bands' conductivity masses, averaged over each edge's carriers at 300 K", "program": "The DFT code and BoltzTraP2 26.3.1", "known_error": "In our tests against HSE06 with spin–orbit coupling, r²SCAN's mean masses were 8% off for the electrons of 12 semiconductors and 13% off for the holes of nine, which were mostly too light."}, "notes": ["A carrier's mass is the harmonic mean over directions.", "The distance to the next band is the least at one k-point, among the states within 0.1 eV of the edge.", "Coordinates of k are in the reciprocal axes of the conventional cell.", "The remaining notes are on the crystal's structure and ground state.", "The gap in r²SCAN is typically 20 to 30% too narrow, by our tests."], "values": {"electron_mass_mₑ": 0.55, "electron_masses_by_direction_mₑ": {"along b": 0.49, "at 15° from the normal to the bc plane": 0.57, "at 15° from c": 0.6}, "electron_density_of_states_mass_mₑ": 0.54, "effective_density_of_conduction_states_at_300_K_per_cm3": 9.9e+18, "conduction_bottom_at": "Γ", "distance_to_the_next_conduction_band_eV": 0.19, "hole_mass_mₑ": 1.8, "hole_masses_by_direction_mₑ": {"at 12° from a": 1.4, "along b": 1.6, "at 12° from the normal to the ab plane": 3.1}, "hole_density_of_states_mass_mₑ": 2.8, "effective_density_of_valence_states_at_300_K_per_cm3": 1.2e+20, "valence_top_at": "zone-boundary point k = (0, 0, 0.5)", "distance_to_the_next_valence_band_eV": 0.17}, "structure": {"cell": {"a": 9.915, "b": 5.685, "c": 5.768, "beta": 125.45}, "sites": [["Li", "2a", 0, 0, 0], ["Ac", "4i", 0.2505, 0, 0.7455], ["Sb", "2d", 0, 0.5, 0.5], ["O", "4i", 0.2597, 0, 0.1909], ["O", "8j", 0.0373, 0.256, 0.2975]], "relaxed_in": "r²SCAN", "starting_structure": "a calculated one from the Alexandria database"}, "ground_state": {"method": "r²SCAN", "program": "dft", "energy_above_hull_meV_per_atom": 0, "magnetic_order": "none"}, "run_times": {"this_property": ["r²SCAN single point with band energies (10 atoms, 4×4×4 k-mesh, bands at 113 k-points): 32 s on 4 vCPUs (Intel Xeon).", "r²SCAN single point with band energies, 4 runs (10 atoms, 4×4×4 k-mesh): from 7 s (bands at 320 k-points) to 19 s (bands at 293 k-points) on 16 vCPUs, summing to 57 s.", "BoltzTraP2, band interpolation and Boltzmann transport (10 atoms, 6 bands, 624 irreducible k-points): 11 s on 4 vCPUs (AMD EPYC).", "Together these used 18 vCPU-minutes."]}}